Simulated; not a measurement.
{"material": "amorphous SiO₂/largely crystalline HfO₂ with an oxide layer of 75% Nb and 25% Zr", "family": "dipole layers between amorphous silica and largely crystalline hafnia", "design": {"dopant": "Nb", "codopant": "Zr", "share": 25}, "added_cations_1e14_per_cm2": {"Nb": 5.44, "Zr": 1.81}, "method": "Learned potentials made this structure. NEP89 quenched the two films, and PET-MAD relaxed them, and then, with every mass set to 25 u, melted the middle of the stack at 5000 K, held it at 3200 K for 4.5 ps, cooled it to 1400 K in 9 ps and then to 100 K, and relaxed it. r²SCAN at 500 eV (PAW, Γ point, dipole correction) then relaxed it for up to 12 steps, towards 0.12 eV/Å. Atoms tagged 0 stayed where the potentials put them, and those tagged 2 moved as one body. The undoped stacks' and crystalline oxides' values were calculated beforehand in the DFT code, with the same PAW files. A threshold shift is the vacuum step of a blank, which is the same stack with a layer of HfO₂, less this stack's.", "check_against_measurements": "This method missed its check: for six elements, differences between mean shifts were 0.32 V off, where 0.25 was allowed and predicting no change gives 0.44. That supports a large change's direction, and not its size. The other quantities are unchecked. No measured shift was compared for Nb. No measured shift was compared for Zr.", "limits": "There is no silicon channel, gate metal or fixed charge, and the layer was put at the interface by hand. The potentials have no explicit long-range electrostatics. PET-MAD's energies favour large dipoles more than r²SCAN's do, so it probably exaggerates differences between layers. The slab's free faces can set its gap. The melt's height is fixed by an assumed volume for each oxide, which the added thickness mostly repeats.", "note": "This is one small glass. Its step scatters from glass to glass by 0.6 to 1.2 V, depending on the layer, so only the mean of many is a prediction. A state's shares are as the DFT code divides it among the atoms, and another division would give other shares.", "zero_of_the_shifts": "The blank only adds HfO₂ to HfO₂, which should shift nothing, yet its vacuum step lies 0.26 ± 0.05 V from that of the stack with no layer, for an unknown cause. So the zero of these shifts is unsure by about that much, and those from the blank were mostly more negative than the measured ones. This layer's mean shift is negative from the blank and positive from the stack with no layer, so the calculation doesn't show which way it moves a threshold.", "threshold_shift_of_all_cells_V": {"mean": -0.156, "standard_error": 0.06, "cells": 126, "mean_from_the_stack_with_no_layer": 0.112}, "r2SCAN": {"vacuum_step_hafnia_less_silica_eV": -2.683, "slab_gap_eV": 2.81, "highest_filled_state_shares": {"O": 0.96, "Si": 0.03, "Hf": 0.0, "Zr": 0.0, "Nb": 0.0}, "lowest_empty_state_shares": {"O": 0.33, "Si": 0.0, "Hf": 0.03, "Zr": 0.0, "Nb": 0.64}, "threshold_shift_V": 1.768, "largest_force_left_eV_per_angstrom": 0.096, "dopants": {"Nb": {"effective_coordination_number": 4.78, "oxygen_bond_angstrom": 1.933, "share_of_its_oxygens_on_Si": 0.17, "share_of_its_oxygens_on_Hf": 0.54}, "Zr": {"effective_coordination_number": 4.41, "oxygen_bond_angstrom": 2.022, "share_of_its_oxygens_on_Si": 0.6, "share_of_its_oxygens_on_Hf": 0.1}}, "Si_O_Si_bridges": 43, "oxygens_on_one_Si": 10, "O_O_bonds": 0}, "structure_from_the_learned_potentials": {"cell_angstrom": [10.5, 10.5, 30.0], "elements": "O O O O O O O O O O Si O O Si O Si O Si Si Si O O Si O Si Si O O O O O O O O O Si Si Si Si O O O O Si Si Si Si O O O O O O Si O Si Si Si O Si Si O O O Si O O O O O O O O O Hf O O Hf O O O O Hf Hf O Hf Hf O O O O O O O Hf Hf Hf O O O Hf O O O O Hf O O O O O Hf Hf O O O O Hf O O O Hf Hf O O Hf Hf O O O Hf O Hf O O Hf Hf O Hf O Hf O O O Zr O O Nb O O O O Nb O O O Nb O Nb O O Zr O O O Nb O Nb O O O", "tags": "111111010110011001101100110001111110100000001100101011010100010101000000212212122222111121121111122112211112221212222211212122112222211111212211111111111111111111111111111", "positions_angstrom": [[1.67, 4.636, 11.767], [2.794, 10.43, 17.57], [9.864, 10.192, 11.086], [1.576, 0.401, 9.787], [9.847, 4.152, 10.737], [10.178, 3.631, 13.348], [4.453, 9.65, 6.926], [9.769, 0.555, 13.652], [8.537, 1.467, 6.478], [9.106, 6.608, 11.211], [3.092, 5.408, 11.863], [7.376, 3.233, 5.164], [0.946, 4.693, 7.166], [3.904, 2.643, 12.453], [5.707, 10.493, 10.638], [6.876, 3.673, 9.088], [5.668, 2.308, 6.69], [5.196, 10.499, 12.164], [1.829, 1.92, 10.31], [7.638, 4.477, 6.206], [7.46, 4.778, 10.102], [6.962, 2.123, 9.601], [7.037, 1.801, 5.95], [3.736, 7.984, 8.985], [2.346, 2.833, 15.159], [0.049, 10.322, 9.642], [4.227, 7.091, 6.578], [0.634, 2.072, 6.758], [2.06, 8.692, 7.06], [9.121, 8.61, 12.972], [4.18, 4.256, 12.389], [3.706, 5.826, 10.397], [6.261, 9.449, 12.844], [0.744, 2.174, 11.477], [7.106, 7.802, 15.895], [10.15, 5.696, 7.19], [8.838, 7.042, 12.767], [1.544, 3.213, 7.496], [5.978, 0.838, 9.337], [6.539, 0.26, 5.573], [0.088, 8.867, 8.892], [5.784, 6.479, 8.555], [7.687, 3.846, 7.704], [4.573, 2.698, 7.815], [5.982, 7.846, 12.639], [4.72, 6.936, 9.774], [0.469, 8.68, 7.31], [9.09, 5.178, 6.065], [5.493, 7.535, 11.101], [5.279, 3.87, 8.73], [3.771, 9.734, 12.299], [10.352, 9.984, 6.534], [3.256, 2.174, 11.03], [10.127, 9.814, 12.637], [9.738, 0.863, 8.665], [0.345, 3.685, 11.911], [5.798, 6.813, 6.948], [8.991, 5.369, 10.172], [4.536, 1.378, 8.771], [9.944, 0.983, 7.064], [3.575, 8.362, 7.396], [7.232, 6.883, 12.99], [6.461, 5.6, 6.119], [3.129, 5.343, 17.511], [6.073, 9.755, 6.789], [5.137, 1.566, 12.662], [9.519, 5.755, 8.683], [6.605, 8.215, 6.637], [3.15, 3.108, 7.155], [6.627, 10.364, 8.205], [1.504, 2.949, 9.083], [10.481, 7.232, 6.793], [4.57, 1.275, 23.018], [1.488, 7.852, 18.506], [1.067, 7.996, 24.408], [1.065, 9.25, 22.825], [1.081, 10.27, 19.331], [6.316, 5.412, 23.307], [9.222, 2.876, 15.722], [1.07, 6.525, 23.02], [6.316, 4.037, 24.778], [8.063, 9.252, 22.825], [9.817, 5.413, 23.308], [4.569, 2.745, 24.409], [5.976, 2.798, 17.881], [1.153, 3.981, 20.707], [9.842, 0.988, 19.269], [9.808, 5.669, 16.88], [8.066, 6.528, 23.018], [6.003, 5.905, 17.418], [2.784, 2.55, 21.176], [1.07, 3.999, 22.828], [6.361, 7.897, 20.945], [6.442, 10.407, 21.085], [2.906, 6.39, 19.258], [1.097, 8.871, 20.77], [2.706, 1.229, 19.592], [2.819, 1.597, 24.835], [2.816, 4.038, 24.786], [9.81, 4.607, 21.242], [7.952, 3.969, 20.702], [9.812, 1.598, 24.835], [2.819, 6.848, 24.836], [6.324, 5.18, 21.185], [4.028, 10.013, 14.96], [6.29, 6.476, 19.442], [5.001, 4.856, 15.438], [6.316, 9.288, 24.783], [8.067, 1.28, 23.009], [4.567, 6.527, 23.016], [2.818, 10.361, 21.186], [9.814, 0.162, 23.308], [4.444, 3.71, 20.747], [6.316, 6.846, 24.834], [9.817, 6.848, 24.834], [4.573, 9.251, 22.823], [4.564, 4.0, 22.827], [2.816, 0.162, 23.308], [9.836, 7.912, 20.421], [8.162, 5.445, 19.335], [1.066, 1.275, 23.025], [4.615, 9.137, 20.68], [4.568, 7.996, 24.407], [9.694, 10.49, 21.094], [2.817, 9.289, 24.776], [8.067, 2.746, 24.404], [6.425, 1.335, 19.161], [8.412, 2.376, 19.543], [8.067, 4.004, 22.822], [6.322, 1.595, 24.832], [8.066, 7.997, 24.409], [9.815, 4.04, 24.779], [6.319, 0.16, 23.307], [2.838, 5.17, 21.087], [8.045, 10.398, 18.899], [9.776, 6.56, 18.575], [8.02, 9.06, 20.619], [4.977, 7.463, 13.896], [1.067, 2.748, 24.412], [2.916, 2.445, 13.709], [2.818, 5.41, 23.312], [9.812, 9.29, 24.78], [7.698, 7.896, 18.74], [8.437, 10.422, 15.947], [10.167, 4.726, 15.088], [10.43, 0.509, 17.296], [6.019, 10.056, 17.268], [7.812, 9.079, 17.034], [1.575, 4.251, 15.256], [1.658, 8.824, 15.683], [3.641, 2.922, 18.922], [9.725, 8.449, 17.378], [1.044, 9.298, 17.306], [4.603, 0.334, 19.426], [2.777, 7.842, 20.847], [9.62, 6.221, 13.897], [9.897, 1.238, 15.409], [2.8, 6.752, 12.748], [4.259, 9.634, 16.663], [4.158, 7.739, 16.432], [0.801, 2.374, 19.525], [2.823, 8.598, 13.58], [1.13, 9.314, 12.933], [4.581, 7.778, 19.117], [3.536, 2.802, 16.275], [5.488, 6.602, 15.701], [0.94, 5.52, 19.367], [4.51, 4.071, 17.335], [6.159, 2.642, 20.679], [1.246, 1.64, 15.427], [4.696, 5.133, 19.332]]}, "structure_after_r2SCAN": {"cell_angstrom": [10.5, 10.5, 30.0], "elements": "O O O O O O O O O O Si O O Si O Si O Si Si Si O O Si O Si Si O O O O O O O O O Si Si Si Si O O O O Si Si Si Si O O O O O O Si O Si Si Si O Si Si O O O Si O O O O O O O O O Hf O O Hf O O O O Hf Hf O Hf Hf O O O O O O O Hf Hf Hf O O O Hf O O O O Hf O O O O O Hf Hf O O O O Hf O O O Hf Hf O O Hf Hf O O O Hf O Hf O O Hf Hf O Hf O Hf O O O Zr O O Nb O O O O Nb O O O Nb O Nb O O Zr O O O Nb O Nb O O O", "tags": "111111010110011001101100110001111110100000001100101011010100010101000000212212122222111121121111122112211112221212222211212122112222211111212211111111111111111111111111111", "positions_angstrom": [[1.612, 4.581, 11.692], [2.641, 10.134, 17.442], [9.814, 10.163, 11.027], [1.586, 0.358, 9.744], [9.818, 4.032, 10.606], [10.065, 3.558, 13.202], [4.453, 9.65, 6.926], [9.702, 0.486, 13.537], [8.537, 1.467, 6.478], [9.173, 6.501, 11.222], [3.046, 5.328, 11.796], [7.376, 3.233, 5.164], [0.946, 4.693, 7.166], [3.855, 2.557, 12.405], [5.736, 10.489, 10.647], [6.876, 3.673, 9.088], [5.668, 2.308, 6.69], [5.193, 10.446, 12.154], [1.842, 1.873, 10.257], [7.638, 4.477, 6.206], [7.443, 4.782, 10.11], [6.959, 2.124, 9.608], [7.037, 1.801, 5.95], [3.736, 7.984, 8.985], [2.228, 2.634, 15.031], [0.047, 10.316, 9.612], [4.227, 7.091, 6.578], [0.634, 2.072, 6.758], [2.06, 8.692, 7.06], [9.135, 8.526, 12.93], [4.105, 4.176, 12.368], [3.699, 5.782, 10.364], [6.256, 9.389, 12.841], [0.759, 2.096, 11.433], [6.998, 7.53, 15.787], [10.15, 5.696, 7.19], [8.841, 6.96, 12.744], [1.544, 3.213, 7.496], [5.978, 0.838, 9.337], [6.539, 0.26, 5.573], [0.088, 8.867, 8.892], [5.784, 6.479, 8.555], [7.687, 3.846, 7.704], [4.573, 2.698, 7.815], [5.99, 7.793, 12.582], [4.703, 6.909, 9.746], [0.469, 8.68, 7.31], [9.09, 5.178, 6.065], [5.486, 7.506, 11.062], [5.279, 3.87, 8.73], [3.781, 9.656, 12.269], [10.352, 9.984, 6.534], [3.277, 2.111, 10.957], [10.104, 9.741, 12.546], [9.738, 0.863, 8.665], [0.305, 3.602, 11.794], [5.798, 6.813, 6.948], [8.991, 5.311, 10.14], [4.536, 1.378, 8.771], [9.944, 0.983, 7.064], [3.575, 8.362, 7.396], [7.231, 6.819, 12.932], [6.461, 5.6, 6.119], [3.008, 5.04, 17.333], [6.073, 9.755, 6.789], [5.086, 1.499, 12.693], [9.519, 5.755, 8.683], [6.605, 8.215, 6.637], [3.15, 3.108, 7.155], [6.627, 10.364, 8.205], [1.504, 2.949, 9.083], [10.481, 7.232, 6.793], [4.432, 0.917, 22.822], [1.362, 7.577, 18.37], [0.93, 7.638, 24.212], [0.928, 8.892, 22.629], [0.936, 9.965, 19.174], [6.179, 5.053, 23.111], [9.112, 2.683, 15.608], [0.932, 6.166, 22.824], [6.178, 3.679, 24.582], [7.926, 8.894, 22.629], [9.68, 5.055, 23.112], [4.432, 2.386, 24.213], [5.834, 2.513, 17.732], [1.021, 3.67, 20.508], [9.714, 0.68, 19.116], [9.641, 5.387, 16.774], [7.93, 6.169, 22.822], [5.867, 5.578, 17.23], [2.661, 2.223, 21.001], [0.933, 3.64, 22.632], [6.219, 7.574, 20.756], [6.311, 10.088, 20.885], [2.772, 6.078, 19.07], [0.994, 8.536, 20.574], [2.566, 0.933, 19.41], [2.682, 1.239, 24.639], [2.68, 3.68, 24.59], [9.677, 4.279, 21.047], [7.813, 3.65, 20.509], [9.675, 1.24, 24.639], [2.682, 6.49, 24.64], [6.188, 4.846, 20.993], [3.979, 9.802, 14.967], [6.172, 6.164, 19.242], [4.846, 4.654, 15.223], [6.179, 8.93, 24.587], [7.93, 0.922, 22.813], [4.43, 6.168, 22.82], [2.684, 10.03, 20.987], [9.678, -0.196, 23.112], [4.316, 3.394, 20.545], [6.179, 6.488, 24.638], [9.68, 6.49, 24.638], [4.436, 8.893, 22.627], [4.427, 3.641, 22.631], [2.68, -0.196, 23.112], [9.704, 7.6, 20.284], [8.021, 5.138, 19.167], [0.929, 0.917, 22.829], [4.484, 8.817, 20.482], [4.432, 7.638, 24.211], [9.557, 10.176, 20.926], [2.68, 8.931, 24.58], [7.93, 2.388, 24.208], [6.309, 1.015, 18.969], [8.273, 2.058, 19.36], [7.93, 3.646, 22.626], [6.184, 1.237, 24.636], [7.929, 7.638, 24.213], [9.678, 3.682, 24.583], [6.182, -0.199, 23.111], [2.706, 4.844, 20.9], [7.954, 10.078, 18.731], [9.631, 6.285, 18.433], [7.894, 8.735, 20.439], [4.954, 7.352, 13.795], [0.93, 2.39, 24.216], [2.76, 2.302, 13.558], [2.681, 5.052, 23.116], [9.675, 8.931, 24.584], [7.59, 7.59, 18.575], [8.352, 10.162, 15.772], [10.073, 4.532, 14.96], [10.319, 0.235, 17.149], [5.966, 9.832, 17.155], [7.725, 8.831, 16.871], [1.472, 4.053, 15.176], [1.55, 8.592, 15.534], [3.489, 2.642, 18.746], [9.606, 8.166, 17.233], [0.909, 9.025, 17.149], [4.469, 0.014, 19.211], [2.679, 7.51, 20.677], [9.593, 6.151, 13.904], [9.789, 1.051, 15.309], [2.748, 6.664, 12.693], [4.183, 9.35, 16.648], [4.021, 7.471, 16.288], [0.667, 2.067, 19.342], [2.773, 8.5, 13.485], [1.12, 9.29, 12.83], [4.451, 7.521, 18.89], [3.473, 2.559, 16.082], [5.354, 6.372, 15.511], [0.819, 5.226, 19.194], [4.427, 3.82, 17.149], [6.019, 2.315, 20.489], [1.149, 1.439, 15.347], [4.559, 4.864, 19.166]]}, "run_times": ["melt and quench of 2 cells with the learned potential PET-MAD, 64 runs (171 atoms): 4,089 to 6,558 s each on 4 vCPUs (AMD EPYC).", "r²SCAN relaxation, 128 runs (171 atoms): 105 to 1,025 s each on 16 vCPUs (AMD EPYC, Intel Xeon).", "HSE06 single point, 4 runs (171 atoms): 503 to 756 s each on 16 vCPUs (AMD EPYC)."]}